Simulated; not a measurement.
{"formula": "Y3Mg3PdGa2", "space_group": "P-62m", "property": "relaxed structure and formation energy", "method": {"name": "r²SCAN", "program": "dft", "known_error": "On alloys and other crystals with few anions or none in our tests, it missed measured formation enthalpies by 0.05 eV per atom and volumes by 1.5% on average. Its competing phases and elements may have used any of our builds. Put on one zero, their energies agreed within 0.13 meV per atom in nine of ten, but about one magnetic run in fifty ended in another state."}, "notes": ["A learned potential took the relaxation's first steps, and DFT finished it. No distortion of lower symmetry was looked for, except any that an order of spins or orbitals brings, so the crystal may be unstable against one.", "The hull is built from a list of measured and predicted phases of these elements, in the same method. Most of those were relaxed by a learned potential and then loosely by DFT, which in a few left the potential's cell as it was.", "In our tests the cohesive energies of 22 transition metals missed by 0.4 eV per atom on average, and a compound carries its elements' errors in proportion.", "The states at the Fermi level are averaged over about 0.1 eV.", "The formation energy is relative to hcp Y (ferromagnetic in r²SCAN, unlike the real metal; the moments lower that metal by about 40 meV per Y atom), hcp Mg, fcc Pd (ferromagnetic in r²SCAN, unlike the real metal; the moments lower that metal by about 10 meV per Pd atom) and α-Ga.", "Our list of phases has no other structure of this formula, so none was compared."], "values": {"formation_energy_eV_per_atom": -0.629, "energy_above_hull_meV_per_atom": 0, "cohesive_energy_eV_per_atom": 3.66, "band_gap_eV": 0.0, "states_at_fermi_level_per_eV_per_atom": 0.57, "unenhanced_sommerfeld_coefficient_mJ_per_K2_per_mol_of_atoms": 1.33, "density_g_per_cm3": 4.85, "volume_Å3_per_atom": 22.26, "magnetic_order": "none", "dimensions_of_bonding": 3, "is_polar": false, "nearest_neighbours_Å": {"Mg–Pd": 2.78, "Mg–Ga": 2.85, "Y–Pd": 3.04}, "neighbours": {"Y": "1 Pd at 3.04 Å, 4 Ga at 3.08 Å and 6 Mg (2 at 3.32 and 4 at 3.41 Å)", "Mg": "2 Pd at 2.78 Å, 2 Ga at 2.85 Å, 2 Mg at 3.04 Å and 6 Y (2 at 3.32 and 4 at 3.41 Å)", "Pd": "6 Mg at 2.78 Å and 3 Y at 3.04 Å", "Ga": "3 Mg at 2.85 Å and 6 Y at 3.08 Å"}, "shortest_distances_of_other_pairs_Å": {"Y–Y": 3.82}, "lowest_mixture_of_other_formulas": [{"formula": "YMgGa", "space_group": "P-62m", "share_of_atoms": 0.667, "formation_energy_eV_per_atom": -0.58, "structure_is_from": "the Materials Project"}, {"formula": "YMgPd", "space_group": "P-62m", "share_of_atoms": 0.333, "formation_energy_eV_per_atom": -0.688, "structure_is_from": "the Materials Project"}], "energy_above_that_mixture_meV_per_atom": -13}, "structure": {"cell": {"a": 7.324, "c": 4.312}, "sites": [["Y", "3f", 0.4152, 0, 0], ["Mg", "3g", 0.7601, 0, 0.5], ["Pd", "1a", 0, 0, 0], ["Ga", "2d", "1/3", "2/3", 0.5]], "relaxed_in": "r²SCAN", "before_relaxation": {"source": "a calculated one from the Open Quantum Materials Database", "space_group": "P-62m", "cell": {"a": 7.369, "c": 4.269}, "sites": [["Y", "3f", 0.4125, 0, 0], ["Mg", "3g", 0.7586, 0, 0.5], ["Pd", "1a", 0, 0, 0], ["Ga", "2d", "1/3", "2/3", 0.5]]}}, "notes_on_the_results": {"notes": ["The relaxed crystal is itself among the listed phases, one from OQMD.", "No lower state came from starting with parallel or opposed spins."]}, "run_times": {"relaxation_and_ground_state": ["The learned potential PET-MAD, first guess at the structure, which DFT may not use (9 atoms): 16 s on 4 vCPUs (AMD EPYC).", "r²SCAN single point, 9 runs: from 11 s (9 atoms, 200 k-points, light settings) to 45 s (18 atoms, 100 k-points, spin-polarised, light settings) on 4 vCPUs (AMD EPYC), summing to 3.1 min.", "r²SCAN single point, 3 runs (18 atoms, 144 k-points, spin-polarised, light settings): 25 to 31 s each on 16 vCPUs (AMD EPYC), summing to 82 s.", "r²SCAN relaxation (9 atoms, 225 k-points, 4 steps): 22 s on 4 vCPUs (AMD EPYC).", "r²SCAN single point with band energies (9 atoms, 243 k-points, bands at 116 k-points): 13 s on 16 vCPUs (AMD EPYC).", "Together these used 40 vCPU-minutes."]}}